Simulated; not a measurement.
{"formula": "SrRhZn", "space_group": "Pnma", "property": "electric field gradients and quadrupole couplings", "method": {"name": "r²SCAN", "program": "dft", "known_error": "In our tests on 74 crystals, 83 quadrupole couplings of various elements lay typically 10% from the measured ones, and within 25% four times in five, though small ones can be far off."}, "notes": ["The gradients are for atoms at rest. Vzz is the tensor's principal value of largest size. A coupling is the size of eQVzz/h, for the isotope's tabulated quadrupole moment Q (Stone, IAEA, INDC(NDS)-0833, 2021)."], "caution": "Some of these results are doubtful; see the notes after them.", "structure": {"cell": {"a": 7.476, "b": 4.513, "c": 7.49}, "sites": [["Sr", "4c", 0.0098, 0.25, 0.1917], ["Rh", "4c", 0.3228, 0.25, 0.9138], ["Zn", "4c", 0.1743, 0.25, 0.5897]], "relaxed_in": "r²SCAN", "starting_structure": "a calculated one from the Alexandria database"}, "values": {"sites": {"Sr": {"Vzz_1e21_V_per_m2": 2.38, "asymmetry": 0.94, "isotope": "87Sr", "quadrupole_coupling_size_MHz": 17.6, "highest_NQR_line_MHz": 2.71}, "Rh": {"Vzz_1e21_V_per_m2": 4.07, "asymmetry": 0.76}, "Zn": {"Vzz_1e21_V_per_m2": 2.72, "asymmetry": 0.35, "Vzz_axis": "at 75° to its shortest bond (to Rh)", "isotope": "67Zn", "quadrupole_coupling_size_MHz": 8.03, "highest_NQR_line_MHz": 2.36}}}, "ground_state": {"method": "r²SCAN", "program": "dft", "energy_above_hull_meV_per_atom": 61, "magnetic_order": "none"}, "notes_on_the_results": {"notes": ["At Sr and Rh, a coarser mesh of k-points may change the gradient by up to a quarter, or by 0.04 × 10²¹ V/m² where it is small.", "Where the asymmetry is near 1, Vzz's sign and axis say little.", "The remaining notes are on the crystal's structure and ground state.", "Another structure of this formula, one built by analogy with a form of BaRhZn, in space group P4/nmm, lies 50 meV per atom below the crystal."]}, "run_times": {"this_property": ["r²SCAN single point with electric field gradients, 2 runs (12 atoms): 7 s (350 k-points) and 11 s (720 k-points) on 16 vCPUs (AMD EPYC)."]}}